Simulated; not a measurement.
{"formula": "TlScSe2", "space_group": "R-3m", "property": "infrared spectrum", "method": {"name": "r²SCAN+rVV10, from the harmonic vibrations at Γ and the Born charges, with the response to a field in r²SCAN", "program": "dft", "known_error": "In our tests of r²SCAN on 200 measured infrared and Raman lines of 41 crystals, half of the frequencies were within 1.6% and nine in ten within 7%, soft ones worst, but no intensity was compared with a measurement."}, "notes": ["By symmetry, the optical modes are A1g + Eg, seen in Raman spectra alone; and 2A2u + 2Eu, seen in infrared spectra alone.", "Only a few kinds of bond are examined in naming a mode's motion, so it may also stretch others.", "The lines are at their harmonic, transverse frequencies. Stability away from Γ wasn't calculated. Intensities are areas, averaged over directions and for a mole of the formula as it's written. A relative one has the largest as 100, and is null where symmetry forbids the line. Brackets give the direction of the field that is absorbed. Only the main shares of the kinetic energy are given.", "The values leave out spin–orbit coupling.", "The remaining notes are on the crystal's structure and ground state.", "Without spin–orbit coupling, a narrow gap in r²SCAN+rVV10 of a compound of Sb, Te, Hg or Tl can be too wide as well as too narrow.", "With spin–orbit coupling a gap in r²SCAN+rVV10 is usually too narrow, so it needn't be nearer the real one than the gap without."], "structure": {"cell": {"a": 3.931, "c": 22.995}, "sites": [["Tl", "3a", 0, 0, 0], ["Sc", "3b", 0, 0, 0.5], ["Se", "6c", 0, 0, 0.232]], "relaxed_in": "r²SCAN+rVV10", "starting_structure": "a calculated one from the Materials Project"}, "values": {"infrared_active_lines": 4, "strongest_line_cm-1": 182, "its_intensity_km_per_mol": 1299, "total_intensity_km_per_mol": 1780, "highest_polar_longitudinal_frequency_cm-1": 296, "lines": [{"frequency_cm-1": 48, "symmetry": "Eu (⊥ c)", "relative_intensity": 4, "raman_active": false, "kinetic_energy": "Tl 50%, Se 38%"}, {"frequency_cm-1": 69, "symmetry": "A2u (∥ c)", "relative_intensity": 15, "raman_active": false, "kinetic_energy": "Tl 49%, Se 48%"}, {"frequency_cm-1": 131, "symmetry": "Eg", "relative_intensity": null, "raman_active": true, "kinetic_energy": "Se 100%"}, {"frequency_cm-1": 175, "symmetry": "A1g", "relative_intensity": null, "raman_active": true, "kinetic_energy": "Se 100%"}, {"frequency_cm-1": 182, "symmetry": "Eu (⊥ c)", "relative_intensity": 100, "raman_active": false, "kinetic_energy": "Sc 77%, Se 23%", "motion": "stretches Sc–Se"}, {"frequency_cm-1": 271, "symmetry": "A2u (∥ c)", "relative_intensity": 19, "raman_active": false, "kinetic_energy": "Sc 85%", "motion": "stretches Sc–Se"}]}, "ground_state": {"method": "r²SCAN+rVV10", "program": "dft", "energy_above_hull_meV_per_atom": 0, "magnetic_order": "none"}, "notes_on_the_results": {"notes": ["The Born charges, as means over directions and each element's atoms, are 2.33 for Tl, 3.80 for Sc and −3.07 for Se. A line's dipole needn't follow from the mean Born charges, since their principal values run from 1.69 to 3.61 for Tl and from 2.53 to 4.44 for Sc."]}, "run_times": {"this_property": ["r²SCAN+rVV10 finite-difference Γ-point phonons with their ground state (4 atoms, 256 k-points): 11 s on 16 vCPUs (AMD EPYC).", "r²SCAN DFPT permittivity and Born charges with their ground state (4 atoms, 256 k-points, further k-points of its own for the field's response): 58 s on 4 vCPUs (AMD EPYC).", "Together these used 6.8 vCPU-minutes."]}}